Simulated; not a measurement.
{"formula": "Cs2Sc2NpTe6", "space_group": "C2/m", "property": "magnetic ordering temperature, exchange couplings and magnons", "method": {"name": "r²SCAN linear response, with a classical Monte Carlo", "program": "The DFT code and UppASD 6.0.2", "known_error": "Our tests had too few crystals with such spins to give its error."}, "notes": ["These values belong to the calculated collinear order, which may well not be the real one, and another order would have others.", "The spins are turned slightly, with all the electrons free to relax, and the energy is mapped on E = −Σ J e·e over pairs of unit vectors, so a positive J favours parallel spins.", "The response is on a k-mesh of 45 points, with 232 empty bands and a smearing of 0.05 eV.", "The Curie–Weiss temperature is much rougher than an ordering temperature, and can have the wrong sign where couplings compete.", "With the same couplings, quantum spins S would have mean-field and Curie–Weiss temperatures (S + 1)/S times as large as these classical ones.", "The remaining notes are on the crystal's structure and ground state.", "A partly filled 5f shell has several states in r²SCAN, and a calculation can end in one that is up to 0.1 eV per atom above the lowest, with another gap and another ranking of the magnetic orders.", "The ground state's moments on neptunium are the spins alone, without the orbital moments that spin–orbit coupling brings. The real moments on neptunium, and their order, may be quite different, or they may vanish.", "With moments on an open 5f shell, the gap in r²SCAN+rVV10 was typically one to two thirds of HSE06's in our tests, both without spin–orbit coupling, which may narrow them.", "With spin–orbit coupling a gap in r²SCAN+rVV10 is usually too narrow, so it needn't be nearer the real one than the gap without.", "r²SCAN+rVV10 can choose the wrong magnetic order, or give one to a crystal that really has none."], "caution": "Some of these results are doubtful; see the notes after them.", "values": {"neel_temperature_K": null}, "structure": {"cell": {"a": 7.393, "b": 12.86, "c": 9.371, "beta": 104.96}, "sites": [["Cs", "4g", 0, 0.1638, 0], ["Sc", "4h", 0, 0.3324, 0.5], ["Np", "2c", 0, 0, 0.5], ["Te", "4i", 0.2857, 0, 0.3153], ["Te", "8j", 0.2334, 0.1703, 0.6849]], "relaxed_in": "r²SCAN+rVV10", "starting_structure": "a calculated one from the Alexandria database"}, "ground_state": {"method": "r²SCAN+rVV10", "program": "dft", "energy_above_hull_meV_per_atom": 20, "magnetic_order": "antiferromagnetic"}, "notes_on_the_results": {"notes": ["Because of the f moments of Np, none of the figures below is given as a value.", "In this calculation it is an insulator. Its spins are Np 3.03 μB, with what they induce around them. Spin–orbit coupling is left out, and the functional describes the f moments of Np badly, so what follows may be far from the truth.", "The chief couplings in meV, each with the first atom's number of such neighbours and how their spins lie: Np–Np −1.03 (2 at 7.39 Å, opposed), −0.98 (4 at 7.42 Å, half opposed), −0.02 (2 at 9.37 Å, opposed), −0.48 (4 at 12.82 Å, half opposed). They are chosen by strength, number and nearness, and the strongest left out is Np–Np −0.38 (2 at 12.86 Å, opposed).", "All of one atom's couplings add up to: Np +2.24 meV. In such a sum each counts as positive where it favours this order. The model fades them out between 7 and 14 Å, and each sum is of the faded ones, though the chief couplings are given whole. Pairs that the crystal's symmetry relates have different couplings in this order, which no Heisenberg model on a rigid lattice would give. The couplings are therefore averaged, and then add up to: Np +2.12 meV. In the model, parallel spins lie 4.1 meV per spin above this order, with the structure held.", "Cooled in UppASD, the model ends in a spiral or canted state, 0.34 meV per spin below this order. That gain is 24.5% of the cooled state's energy. In that state the Np–Np pairs at 7.39 Å that are opposed in this order have a mean cosine of −0.50, and the Np–Np pairs at 7.42 Å that are parallel in this order have a mean cosine of −0.50. That is for the averaged couplings. With those that were calculated, a small turn lowers this order's energy markedly, so a canted state or another order may lie lower.", "In a classical Monte Carlo (UppASD) the cooled state orders at 3.4 K, against 11 K in mean field. That state isn't the collinear order that was calculated. Couplings from small turns may not hold so far from the calculated order, so they suggest only that turning some spins would lower it. In one direction its order has next to no stiffness, since its layers or chains are hardly coupled or since couplings cancel, and a lone layer or chain of such spins never quite orders. So the Monte Carlo's figure is only an estimate: the temperature at which the order spreads across the finite sample that was simulated, or across one of its layers. Whether and where the real crystal orders would depend on its anisotropy and on quantum fluctuations, which are left out. The Curie–Weiss temperature is −24 K for these classical spins.", "In our tests this response put near neighbours' couplings up to about 4 meV too far in favour of the order that it started from. With couplings as weak as these, that can decide whether the order is stable, and raise its temperature and its magnons' energies and speeds.", "The remaining notes are on the crystal's structure and ground state.", "The ground state's band edges weren't searched for again with spin–orbit coupling, so its gap with that may be too wide."]}, "run_times": {"this_property": ["r²SCAN single point (22 atoms, 24 k-points, spin-polarised, light settings): 8.1 min on 16 vCPUs (Intel Xeon).", "r²SCAN single point with exchange couplings (22 atoms, 45 k-points, spin-polarised): 20 min on 32 vCPUs (Intel Xeon).", "UppASD, classical Heisenberg Monte Carlo temperature scan with the model's ground state (2 spins and 26 couplings per cell, supercells of some thousands of spins): 26 s on 16 vCPUs (Intel Xeon).", "Together these used 13 vCPU-hours."]}}